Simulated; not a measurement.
{"formula": "Zr9Mo4B", "space_group": "P6_3/mmc", "property": "surface energy and work function", "of": {"face": "(1 0 -1 0)", "termination": "2 Zr, with 2 Zr at 0.40 Å and B at 0.95 Å beneath it as cut"}, "method": {"name": "r²SCAN on a slab", "program": "dft", "known_error": "In our r²SCAN tests, work functions were 0.2 eV too low on average and up to 0.7 (37 faces of 16 crystals), and five elements' mean surface energies within 21% of measurement; compounds' are untested."}, "notes": ["The surface stress is rough: in our test on one face of a metal, it went from 0.8 to 1.9 N/m with the mesh and the thickness.", "The cut breaks 32.4 Zr–Zr (3.18 to 3.37 Å), 10.8 Zr–B (2.56 to 3.09 Å) and 5.4 Zr–Mo (2.91 Å) bonds per nm², for the two new faces together.", "The slab is bare and stoichiometric. A learned potential (PET-OMat) chose its cut and starting positions, from which r²SCAN relaxed it. A reconstruction may have been missed, and no other thickness was tried."], "structure": {"cell": {"a": 8.635, "c": 8.569}, "sites": [["Zr", "6h", 0.5399, 0.0798, 0.25], ["Zr", "12k", 0.2032, 0.4064, 0.0558], ["Mo", "2a", 0, 0, 0], ["Mo", "6h", 0.8907, 0.7814, 0.25], ["B", "2c", "1/3", "2/3", 0.25]], "relaxed_in": "r²SCAN", "starting_structure": "a calculated one from the Materials Project", "slab": {"atoms": 56, "thickness_A": 15.0, "surface_cell": {"a": 8.57, "b": 8.64, "gamma": 90.0}}}, "values": {"surface_energy_J_per_m2": 2.0, "work_function_eV": 3.42, "tensile_surface_stress_averaged_over_directions_N_per_m": 0.8, "outer_atoms_move_out_from_slab_middle_A": {"Zr": -0.25}}, "ground_state": {"method": "r²SCAN", "program": "dft", "energy_above_hull_meV_per_atom": 35, "magnetic_order": "none"}, "notes_on_the_results": {"notes": ["Another cut of this face gives 2.02 J/m², as the mean of its two sides.", "Another cut of this face gives 2.01 J/m², as the mean of its two sides."]}, "run_times": {"this_property": ["The learned potential PET-OMat, first guess at the structure, which DFT may not use (28 atoms): 11 s on 4 vCPUs (Intel Xeon).", "The learned potential PET-OMat, screening and relaxations of candidate slabs, 4 runs: from 90 s (at most 167 atoms, 2 faces) to 5.7 min (at most 112 atoms, 11 faces) on 16 vCPUs (AMD EPYC), summing to 11 min.", "r²SCAN relaxation in a fixed cell, 3 runs (cell with vacuum): from 1.7 min (56 atoms, 25 k-points, 6 steps) to 5.3 min (112 atoms, 15 k-points, 10 steps) on 16 vCPUs, summing to 10 min.", "r²SCAN relaxation in a fixed cell, 4 runs (cell with vacuum): from 6 s (56 atoms, 25 k-points, 6 steps) to 13 s (112 atoms, 9 k-points, 8 steps) on one H100 GPU, summing to 42 s.", "r²SCAN single point, 3 runs: from 6.1 min (28 atoms, 441 k-points) to 12 min (28 atoms, 420 k-points) on 4 vCPUs (Intel Xeon), summing to 28 min.", "r²SCAN single point, 2 runs: 10 s (112 atoms, 28 k-points, cell with vacuum) and 10 s (56 atoms, 240 k-points) on one H100 GPU.", "r²SCAN single point, 8 runs: from 19 s (28 atoms, 392 k-points) to 6.0 min (112 atoms, 20 k-points, cell with vacuum) on 16 vCPUs, summing to 20 min.", "Together these used 13 vCPU-hours and 62 s of an H100.", "These runs were for 7 cuts of its faces together."]}}